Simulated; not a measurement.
{"formula": "MnNi3", "space_group": "Pm-3m", "property": "lattice thermal conductivity", "of": {"temperature_K": 300}, "method": {"name": "the phonons' Boltzmann equation with three-phonon, four-phonon and isotope scattering but none by electrons or spins, and wave-like tunnelling between branches, on forces from r²SCAN", "program": "The DFT code, phono3py 4.13 and FourPhonon 1.3, with our own scripts for the force constants", "known_error": "In our test on six metals, against the lattice's part in published calculations that have the electrons' scattering, three came within 15% and three were about 2 to 4 times too high, and four carbides and nitrides that we checked for their high values were 4 to 9 times too high."}, "notes": ["The conductivity is a mean over directions, for the perfect lattice as it is at 0 K, whether or not that survives to this temperature.", "The force constants were fitted to the forces in 72 randomly displaced supercells, without the long-range forces of Born charges, which need a gap.", "The forces are those of its ferromagnetic order at 0 K. Heat that the spins carry is left out, and so is their scattering of phonons.", "In r²SCAN the crystal has no gap, or one of under 0.1 eV. Heat that electrons carry, which is most of a good metal's, is left out, and so is their scattering of phonons. In our test, InAs, InSb and black phosphorus, whose calculated gaps are under 0.1 eV, came within 13% of their measured conductivities. Cu, TiC and θ-TaN came within 15% of the lattice's part in published calculations that have that scattering, but W was 4 times as high. Al was about 2 to 3.5 times as high as published even without it.", "The strongest bonds set the cubic forces' share, which says little of a loosely held atom.", "The carriers' medians are weighted by the heat that each mode carries, and that of the free path needn't be the product of the other two. These medians follow whichever modes still carry the heat, so more scattering can raise them.", "Branches are counted from the lowest at each wavevector.", "The phonons' mesh has 3,375 wavevectors, and a listed mode's share of the heat is that of all its equivalent wavevectors together. The modes nearest Γ also stand for the longer waves that the mesh misses, so their shares, and those of the lowest frequencies, depend on the mesh.", "Tunnelling between branches is in the conductivity, and is left out of the shares of the heat and of the medians. Tunnelling isn't calculated again for any figure in grains, with one isotope or without four-phonon scattering.", "The grains' walls are taken to scatter every phonon.", "The heat capacity and the diffusivity too are the vibrations' alone.", "The supercells' electrons are smeared by 0.2 eV, which weakens any anomaly that comes from the Fermi surface.", "Wavevectors q are in the reciprocal axes of the conventional cell.", "The remaining notes are on the crystal's structure and ground state.", "r²SCAN can give a metal moments that are too large, or that the real one lacks, and can choose the wrong order."], "structure": {"cell": {"a": 3.549}, "sites": [["Mn", "1a", 0, 0, 0], ["Ni", "3c", 0, 0.5, 0.5]], "relaxed_in": "r²SCAN", "starting_structure": "a measured one from the Crystallography Open Database"}, "values": {"conductivity_W_per_m_K": 32, "isotopically_pure_conductivity_W_per_m_K": 38, "conductivity_in_100_nm_grains_W_per_m_K": 25, "lattice_thermal_diffusivity_mm2_per_s": 9.6, "isochoric_heat_capacity_MJ_per_m3_K": 3.39, "heat_carriers": {"median_free_path_nm": 21, "median_speed_km_per_s": 2.7, "median_lifetime_ps": 7.5, "percent_of_heat_capacity_that_carries_half_the_heat": 12}, "frequency_below_which_heat_is_carried_cm-1": {"50%": 162, "90%": 221}, "percent_of_heat_by_frequency_cm-1": {"0 to 50": 8, "50 to 75": 6, "75 to 100": 5, "100 to 125": 10, "125 to 150": 12, "150 to 175": 18, "175 to 200": 19, "200 to 225": 12, "225 to 250": 6, "over 250": 3}, "percent_of_heat_by_branch": {"1": 19, "2": 17, "3": 26, "4": 8, "5": 8, "6": 6, "7 to 12": 17}, "modes_that_carry_the_most_heat": [{"branch": 3, "at": "q = (1/15, 0, 0)", "equivalent_wavevectors": 6, "frequency_cm-1": 35, "speed_km_per_s": 5.5, "lifetime_ps": 120, "percent_of_heat": 3.4}, {"branch": 3, "at": "q = (1/15, 1/15, 0)", "equivalent_wavevectors": 12, "frequency_cm-1": 56, "speed_km_per_s": 6.2, "lifetime_ps": 25, "percent_of_heat": 1.6}, {"branch": 3, "at": "q = (1/5, 2/15, 1/15)", "equivalent_wavevectors": 48, "frequency_cm-1": 142, "speed_km_per_s": 5.3, "lifetime_ps": 7.7, "percent_of_heat": 1.0}, {"branch": 1, "at": "q = (2/15, 1/15, 0)", "equivalent_wavevectors": 24, "frequency_cm-1": 43, "speed_km_per_s": 4.0, "lifetime_ps": 23, "percent_of_heat": 0.9}, {"branch": 3, "at": "q = (4/15, 2/15, 1/15)", "equivalent_wavevectors": 48, "frequency_cm-1": 164, "speed_km_per_s": 4.7, "lifetime_ps": 8.3, "percent_of_heat": 0.8}, {"branch": 3, "at": "q = (2/15, 1/15, 0)", "equivalent_wavevectors": 24, "frequency_cm-1": 85, "speed_km_per_s": 5.9, "lifetime_ps": 9.4, "percent_of_heat": 0.8}, {"branch": 3, "at": "q = (2/15, 1/15, 1/15)", "equivalent_wavevectors": 24, "frequency_cm-1": 97, "speed_km_per_s": 6.1, "lifetime_ps": 8.7, "percent_of_heat": 0.8}, {"branch": 3, "at": "q = (1/5, 1/15, 0)", "equivalent_wavevectors": 24, "frequency_cm-1": 114, "speed_km_per_s": 5.4, "lifetime_ps": 9.9, "percent_of_heat": 0.7}], "heat_capacity_weighted_anharmonic_linewidth_percent_of_frequency": 0.49, "cubic_forces_at_classical_thermal_displacements_percent_of_harmonic": 14, "four_phonon_percent_of_heat_carrying_phonons_scattering": 12, "tunnelling_percent_of_conductivity": 1}, "ground_state": {"method": "r²SCAN", "program": "dft", "energy_above_hull_meV_per_atom": 0, "magnetic_order": "ferromagnetic"}, "notes_on_the_results": {"notes": ["The conductivity would be 18% higher without four-phonon scattering, and 9% lower in the relaxation-time approximation.", "Our own correction for the longest sound waves, which phono3py's mesh samples poorly, gives 3% of the conductivity.", "A separate calculation of its harmonic spectrum, by frozen waves, found no imaginary mode at its own wavevectors."]}, "run_times": {"this_property": ["Drawing of randomly displaced supercells: 1 s on 4 vCPUs (AMD EPYC).", "r²SCAN single point, 76 runs (spin-polarised): from 44 s (16 atoms, 84 k-points) to 19 min (32 atoms, 150 k-points) on 16 vCPUs, summing to 4.1 h.", "phono3py and FourPhonon, phonon Boltzmann transport with three-phonon scattering and randomly sampled four-phonon processes, after a fit of force constants to given forces (4 atoms, 3,375 three-phonon q-points): 89 s on 16 vCPUs (Intel Xeon).", "Together these used 66 vCPU-hours."]}}